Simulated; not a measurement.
{"formula": "ScHf3Fe4", "space_group": "R-3m", "property": "orbital make-up of the electronic states", "method": {"name": "r²SCAN, with Löwdin's projections of the states", "program": "our DFT code", "known_error": "In our tests on 61 crystals, our DFT code and VASP agreed within 0.05 eV on a centre and 1 point on a share nine times in ten, but another choice of orbitals often changes a share by 10 to 60% of itself, and typically moves a centre by 0.1 eV, or by 0.3 for an early metal's d and 0.7 for a metal's p."}, "notes": ["Our DFT code projects the states on free atoms' orbitals, made orthogonal by Löwdin's method, and our own script averages over energy, so counts and shares are approximate.", "A shell's centre is the mean energy of the middle 80% of its filled states, over all its element's atoms, and its marks are the means around their 10% and 90% points. Its count includes its share of the bonds, so a formally empty shell has one too.", "Energies are from the Fermi level, and states are counted down to −12 eV, or −17 for Sc 3d and Hf 5d. A shell may have gaps between its marks, so its centre is a mean and needn't be a level. Weight in a distant band can pull a mark far out, and the centre too.", "Densities of states are of both spins, and are converged to about 5%, except beside narrow peaks and in dips. Those at the Fermi level are averaged over about 0.1 eV, so beside a steep edge they take in its tail.", "The rest of the states lies in shells that aren't named, such as most elements' outer s, or in no orbital, as between the atoms. Most metals' empty p shells aren't projected on, so their neighbours' counts and shares take in part of that weight.", "The d shell of Sc is wide enough to take in part of the neighbours' states, so its weight in the filled states and at the Fermi level can be too high.", "These states are calculated without spin–orbit coupling, which would split Hf 5d.", "The remaining notes are on the crystal's structure and ground state.", "r²SCAN puts the magnetic metals Cr, Fe and Co too low in energy beside many of their compounds, so one that has been made can seem unstable, most of all where that element is among its competing phases."], "structure": {"cell": {"a": 4.402, "c": 21.557}, "sites": [["Sc", "3a", 0, 0, 0], ["Hf", "3b", 0, 0, 0.5], ["Hf", "6c", 0, 0, 0.2513], ["Fe", "6c", 0, 0, 0.1263], ["Fe", "6c", 0, 0, 0.3763]], "relaxed_in": "r²SCAN", "starting_structure": "a calculated one from the Alexandria database"}, "values": {"filled_shells": {"Sc 3d": {"electrons_per_atom": 2.0, "centre_eV": -1.73, "lower_mark_eV": -3.5, "upper_mark_eV": -0.6}, "Hf 5d": {"electrons_per_atom": 3.2, "centre_eV": -2.14, "lower_mark_eV": -3.7, "upper_mark_eV": -0.8}, "Fe 3d": {"electrons_per_atom": 7.0, "centre_eV": -1.32, "lower_mark_eV": -2.6, "upper_mark_eV": -0.6}}, "states_at_the_fermi_level_per_eV_per_atom": 0.25, "mean_states_per_eV_per_atom_in_ranges_from_the_fermi_level": {"−1.5 to 0 eV": 1.93, "−0.3 to 0 eV": 0.36, "0 to 0.3 eV": 0.21, "0 to 1.5 eV": 0.6}, "shares_at_the_fermi_level_percent": {"Fe 3d": 45, "Hf 5d": 18, "Sc 3d": 4, "the rest": 32}, "states_at_the_fermi_level_per_eV_per_atom_of_its_element": {"Sc 3d": 0.086, "Hf 5d": 0.12, "Fe 3d": 0.22}}, "ground_state": {"method": "r²SCAN", "program": "our DFT code", "energy_above_hull_meV_per_atom": 120, "magnetic_order": "none"}, "notes_on_the_results": {"notes": ["Within 1.5 eV of the Fermi level the density of states, per eV and atom and averaged over about 0.1 eV, is highest (3.27) at −0.85 eV. It stays above half of that from −1.78 to −0.53 eV, which reaches beyond those 1.5 eV. Within 1.5 eV of the Fermi level it is lowest (0.13) at +0.55 eV."]}, "run_times": {"this_property": ["Our DFT code, r²SCAN single point with density of states (8 atoms, 10×10×10 k-mesh, 18×18×18 k-mesh for the density of states): 38 s on 16 vCPUs (AMD EPYC)."]}}